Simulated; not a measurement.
{"formula": "Tl4PdP2S8", "space_group": "P-1", "property": "orbital make-up of the electronic states", "method": {"name": "r²SCAN+rVV10, with Löwdin's projections of the states", "program": "our DFT code", "known_error": "In our tests on 61 crystals, our DFT code and VASP agreed within 0.05 eV on a centre and 1 point on a share nine times in ten, but another choice of orbitals often changes a share by 10 to 60% of itself, and typically moves a centre by 0.1 eV, or by 0.3 for an early metal's d and 0.7 for a metal's p."}, "notes": ["Our DFT code projects the states on free atoms' orbitals, made orthogonal by Löwdin's method, and our own script averages over energy, so counts and shares are approximate.", "A shell's centre is the mean energy of the middle 80% of its filled states, over all its element's atoms, and its marks are the means around their 10% and 90% points. Its count includes its share of the bonds, so a formally empty shell has one too.", "The shares of the highest filled and the lowest empty state are means over any states that are degenerate with them. Those within 0.3 eV can differ, since a flatter band nearby can outweigh that state.", "The rest of the states lies in shells that aren't named, such as most elements' outer s, or in no orbital, as between the atoms. Most metals' empty p shells aren't projected on, so their neighbours' counts and shares take in part of that weight.", "These states are calculated without spin–orbit coupling, which would split Tl 6p.", "The remaining notes are on the crystal's structure and ground state.", "The gap in r²SCAN+rVV10 is typically 20 to 30% too narrow, by our tests."], "caution": "The crystal's structure or ground state is in some doubt; see the notes after the results.", "structure": {"cell": {"a": 6.143, "b": 6.866, "c": 8.979, "alpha": 83.56, "beta": 80.85, "gamma": 85.52}, "sites": [["Tl", "2i", 0.2361, 0.3187, 0.136], ["Tl", "2i", 0.2407, 0.8116, 0.5318], ["Pd", "1a", 0, 0, 0], ["P", "2i", 0.1922, 0.2881, 0.7331], ["S", "2i", 0.1353, 0.774, 0.1863], ["S", "2i", 0.2676, 0.5299, 0.8221], ["S", "2i", 0.2627, 0.321, 0.506], ["S", "2i", 0.3365, 0.0345, 0.8347]], "relaxed_in": "r²SCAN+rVV10", "starting_structure": "a calculated one from the Open Quantum Materials Database"}, "values": {"filled_shells": {"Tl 6s": {"electrons_per_atom": 1.9, "centre_eV": -3.99, "lower_mark_eV": -5.9, "upper_mark_eV": -0.7}, "Tl 6p": {"electrons_per_atom": 0.9, "centre_eV": null, "lower_mark_eV": null, "upper_mark_eV": -0.9}, "Pd 4d": {"electrons_per_atom": 8.9, "centre_eV": -2.57, "lower_mark_eV": -5.0, "upper_mark_eV": -0.7}, "P 3p": {"electrons_per_atom": 2.8, "centre_eV": null, "lower_mark_eV": null, "upper_mark_eV": -3.8}, "S 3p": {"electrons_per_atom": 4.5, "centre_eV": -2.65, "lower_mark_eV": -6.2, "upper_mark_eV": -0.5}}, "shares_within_0.3_eV_of_the_valence_band_top_percent": {"S 3p": 71, "Pd 4d": 14, "Tl 6s": 10, "Tl 6p": 3, "the rest": 2}, "shares_within_0.3_eV_of_the_conduction_band_bottom_percent": {"S 3p": 49, "Pd 4d": 29, "Tl 6p": 9, "P 3p": 2, "Tl 6s": 1, "the rest": 11}, "shares_of_the_highest_filled_state_percent": {"S 3p": 78, "Tl 6s": 11, "Pd 4d": 9, "Tl 6p": 1, "the rest": 1}, "shares_of_the_lowest_empty_state_percent": {"S 3p": 44, "Pd 4d": 28, "Tl 6p": 13, "P 3p": 3, "the rest": 12}}, "ground_state": {"method": "r²SCAN+rVV10", "program": "our DFT code", "energy_above_hull_meV_per_atom": 0, "magnetic_order": "none"}, "notes_on_the_results": {"notes": ["Part of Tl 6p lies far down, among the s bands, which pull its lower mark down to −13.4 eV, and can pull its centre too, which comes out at −4.06 eV, so neither is given as a value.", "Part of P 3p lies far down, among the s bands, which pull its lower mark down to −13.2 eV, and can pull its centre too, which comes out at −7.81 eV, so neither is given as a value.", "Energies are from the valence-band top, and states are counted down to −12 eV, or −17 for Tl 6s, Tl 6p, P 3p and S 3p. A shell may have gaps between its marks, so its centre is a mean and needn't be a level. Weight in a distant band can pull a mark far out, and the centre too.", "The remaining notes are on the crystal's structure and ground state.", "The crystal's relaxation moved far from the starting structure."]}, "run_times": {"this_property": ["Our DFT code, r²SCAN+rVV10 single point with density of states (15 atoms, 48 k-points, 504-point k-mesh for the density of states): 61 s on 16 vCPUs (Intel Xeon)."]}}